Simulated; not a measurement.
{"material": "amorphous SiO₂/largely crystalline HfO₂ with an oxide layer of 75% Po and 25% In", "family": "dipole layers between amorphous silica and largely crystalline hafnia", "design": {"dopant": "Po", "codopant": "In", "share": 25}, "added_cations_1e14_per_cm2": {"In": 1.81, "Po": 5.44}, "method": "Learned potentials made this structure. NEP89 quenched the two films, and PET-MAD relaxed them, and then, with every mass set to 25 u, melted the middle of the stack at 5000 K, held it at 3200 K for 4.5 ps, cooled it to 1400 K in 9 ps and then to 100 K, and relaxed it. r²SCAN at 500 eV (PAW, Γ point, dipole correction) then relaxed it for up to 12 steps, towards 0.12 eV/Å. Atoms tagged 0 stayed where the potentials put them, and those tagged 2 moved as one body. The undoped stacks' and crystalline oxides' values were calculated beforehand in the DFT code, with the same PAW files. A threshold shift is the vacuum step of a blank, which is the same stack with a layer of HfO₂, less this stack's.", "check_against_measurements": "This method missed its check: for six elements, differences between mean shifts were 0.32 V off, where 0.25 was allowed and predicting no change gives 0.44. That supports a large change's direction, and not its size. The other quantities are unchecked. No measured shift was compared for In. No measured shift was compared for Po.", "limits": "There is no silicon channel, gate metal or fixed charge, and the layer was put at the interface by hand. The potentials have no explicit long-range electrostatics. PET-MAD's energies favour large dipoles more than r²SCAN's do, so it probably exaggerates differences between layers. The slab's free faces can set its gap. The melt's height is fixed by an assumed volume for each oxide, which the added thickness mostly repeats.", "note": "This is one small glass. Its step scatters from glass to glass by 0.6 to 1.2 V, depending on the layer, so only the mean of many is a prediction. A state's shares are as the DFT code divides it among the atoms, and another division would give other shares.", "zero_of_the_shifts": "The blank only adds HfO₂ to HfO₂, which should shift nothing, yet its vacuum step lies 0.26 ± 0.05 V from that of the stack with no layer, for an unknown cause. So the zero of these shifts is unsure by about that much, and those from the blank were mostly more negative than the measured ones.", "threshold_shift_of_all_cells_V": {"mean": -0.716, "standard_error": 0.068, "cells": 125, "mean_from_the_stack_with_no_layer": -0.455}, "r2SCAN": {"vacuum_step_hafnia_less_silica_eV": -1.556, "slab_gap_eV": 3.423, "highest_filled_state_shares": {"O": 0.94, "Si": 0.02, "Hf": 0.03, "Po": 0.01, "In": 0.0}, "lowest_empty_state_shares": {"O": 0.48, "Si": 0.03, "Hf": 0.01, "Po": 0.44, "In": 0.04}, "threshold_shift_V": 0.591, "largest_force_left_eV_per_angstrom": 0.728, "dopants": {"In": {"effective_coordination_number": 4.34, "oxygen_bond_angstrom": 2.08, "share_of_its_oxygens_on_Si": 0.62, "share_of_its_oxygens_on_Hf": 0.38}, "Po": {"effective_coordination_number": 3.64, "oxygen_bond_angstrom": 2.065, "share_of_its_oxygens_on_Si": 0.5, "share_of_its_oxygens_on_Hf": 0.35}}, "Si_O_Si_bridges": 36, "oxygens_on_one_Si": 25, "O_O_bonds": 0}, "HSE06_on_that_structure": {"vacuum_step_hafnia_less_silica_eV": -1.645, "slab_gap_eV": 4.423}, "structure_from_the_learned_potentials": {"cell_angstrom": [10.5, 10.5, 30.0], "elements": "O Si Si Si O O O Si O O O O O O O Si O O Si Si O O Si O O Si O O Si O Si O Si O Si O O O Si O O O O O Si Si O O O Si O O O O Si O O Si O O O O O Si O Si O Si Si Si O O O O Hf O O O Hf Hf O Hf O Hf Hf O O Hf O O O O Hf O O O O Hf Hf O O O Hf O O Hf O O O O Hf O Hf Hf O O Hf Hf Hf O O O O O O O O O Hf O O Hf Hf Hf Hf O O O O Hf O O O O O O Po Po O O In O O Po O O O O O O O Po O O Po In Po", "tags": "00010101100101010011101101110001011110000001000010010101011110101100010112121211111222221212111212222222112122211212121121221211112122121122211111111111111111111111111", "positions_angstrom": [[7.743, 0.365, 5.824], [9.655, 6.299, 8.443], [7.18, 1.645, 6.699], [8.437, 5.925, 11.234], [1.966, 5.513, 6.026], [2.693, 4.009, 9.915], [10.245, 7.582, 7.658], [2.019, 9.228, 10.603], [1.538, 0.218, 11.149], [6.762, 8.245, 5.63], [7.498, 1.3, 8.277], [9.537, 0.885, 10.376], [8.402, 5.485, 7.792], [4.226, 8.475, 18.108], [0.429, 5.288, 8.365], [8.272, 2.723, 17.358], [3.124, 0.401, 7.051], [3.268, 7.054, 7.789], [2.093, 7.654, 15.228], [5.299, 5.246, 11.117], [6.793, 6.046, 11.22], [9.973, 4.476, 6.073], [3.678, 9.24, 13.061], [3.22, 6.696, 15.801], [5.882, 6.712, 7.617], [4.033, 4.17, 13.635], [7.344, 7.011, 16.38], [7.182, 9.99, 10.377], [1.796, 0.036, 7.921], [5.55, 1.588, 6.5], [4.544, 6.226, 8.375], [0.887, 8.18, 11.003], [3.195, 3.532, 8.467], [9.156, 6.547, 9.94], [1.88, 3.867, 11.305], [7.481, 3.116, 18.76], [2.73, 4.267, 14.591], [1.057, 1.199, 8.815], [6.973, 10.341, 8.826], [4.412, 6.795, 5.49], [4.245, 4.676, 7.993], [9.366, 8.758, 5.639], [4.045, 2.17, 8.576], [5.57, 3.699, 10.805], [7.913, 9.271, 6.219], [8.308, 4.665, 6.395], [7.144, 5.593, 5.592], [2.264, 9.379, 8.966], [1.261, 5.172, 11.911], [2.872, 6.86, 6.211], [5.365, 10.351, 8.468], [4.645, 6.239, 9.991], [7.734, 9.245, 7.868], [3.371, 8.927, 11.475], [6.051, 6.814, 6.005], [0.757, 2.735, 11.021], [7.751, 3.126, 6.369], [7.858, 8.532, 16.042], [4.0, 0.676, 20.609], [7.577, 8.992, 14.496], [8.331, 8.091, 18.802], [1.903, 3.441, 7.455], [8.802, 4.37, 11.541], [0.908, 4.65, 6.932], [4.459, 5.352, 12.509], [3.036, 9.361, 17.443], [0.64, 10.018, 6.95], [0.274, 8.526, 6.458], [4.538, 0.976, 7.618], [0.616, 1.296, 10.36], [1.712, 7.989, 5.821], [9.234, 1.892, 13.168], [1.779, 8.587, 16.613], [2.21, 5.948, 22.688], [0.79, 0.836, 19.168], [10.184, 2.453, 22.482], [7.762, 0.906, 20.508], [2.211, 9.448, 22.691], [5.854, 4.412, 19.13], [3.23, 5.797, 20.436], [8.237, 1.115, 17.355], [0.759, 4.179, 18.73], [10.472, 6.136, 17.577], [3.677, 9.447, 24.089], [6.341, 0.704, 22.987], [7.457, 2.455, 22.689], [4.929, 5.953, 22.504], [6.341, 7.702, 22.987], [3.566, 0.105, 16.561], [4.972, 0.701, 24.461], [4.558, 3.148, 17.52], [7.787, 4.204, 24.505], [4.166, 9.266, 20.177], [1.688, 4.21, 20.849], [9.652, 3.539, 17.218], [7.454, 9.454, 22.692], [1.365, 0.882, 20.967], [3.677, 2.447, 24.089], [8.934, 2.452, 24.069], [10.226, 7.703, 24.436], [7.786, 0.705, 24.504], [10.182, 5.952, 22.482], [3.676, 5.947, 24.086], [4.929, 9.453, 22.505], [5.755, 0.73, 18.516], [10.371, 8.089, 18.02], [2.529, 7.697, 24.505], [9.856, 10.033, 18.762], [2.529, 4.197, 24.504], [4.972, 7.699, 24.462], [1.097, 0.698, 22.97], [5.455, 5.564, 17.313], [7.7, 10.255, 18.841], [1.097, 4.197, 22.967], [4.266, 3.92, 20.297], [2.528, 0.697, 24.51], [6.736, 5.202, 15.701], [8.934, 5.951, 24.069], [3.048, 2.381, 20.657], [0.149, 7.333, 19.952], [10.227, 4.199, 24.438], [6.835, 9.266, 17.091], [10.224, 0.702, 24.437], [4.972, 4.201, 24.463], [3.054, 7.766, 20.834], [4.93, 2.454, 22.506], [2.076, 2.428, 18.873], [7.199, 3.26, 16.22], [8.442, 2.783, 20.592], [2.548, 5.417, 18.626], [2.212, 2.446, 22.691], [3.42, 4.812, 16.498], [1.096, 7.698, 22.967], [8.933, 9.452, 24.069], [6.225, 7.422, 18.289], [7.456, 5.953, 22.69], [5.061, 6.287, 19.693], [6.858, 4.092, 20.943], [7.787, 7.702, 24.504], [6.341, 4.203, 22.988], [10.182, 9.452, 22.482], [10.056, 2.377, 19.449], [9.58, 4.665, 20.046], [7.402, 5.828, 18.908], [4.11, 0.284, 13.194], [9.418, 8.636, 16.334], [5.28, 1.389, 16.733], [4.693, 1.849, 11.755], [3.023, 3.208, 12.318], [2.409, 8.688, 13.982], [0.561, 6.932, 12.556], [0.793, 6.817, 14.651], [1.555, 4.09, 16.782], [8.435, 0.274, 11.938], [5.088, 2.831, 13.466], [6.745, 6.147, 13.916], [4.838, 8.25, 13.635], [8.948, 6.93, 12.414], [6.138, 8.853, 19.861], [4.99, 4.622, 15.002], [6.89, 1.563, 12.096], [6.726, 7.861, 12.989], [8.838, 4.704, 14.635], [2.242, 9.82, 18.786], [8.821, 6.518, 20.377], [0.006, 5.008, 15.788], [7.94, 3.445, 13.181]]}, "structure_after_r2SCAN": {"cell_angstrom": [10.5, 10.5, 30.0], "elements": "O Si Si Si O O O Si O O O O O O O Si O O Si Si O O Si O O Si O O Si O Si O Si O Si O O O Si O O O O O Si Si O O O Si O O O O Si O O Si O O O O O Si O Si O Si Si Si O O O O Hf O O O Hf Hf O Hf O Hf Hf O O Hf O O O O Hf O O O O Hf Hf O O O Hf O O Hf O O O O Hf O Hf Hf O O Hf Hf Hf O O O O O O O O O Hf O O Hf Hf Hf Hf O O O O Hf O O O O O O Po Po O O In O O Po O O O O O O O Po O O Po In Po", "tags": "00010101100101010011101101110001011110000001000010010101011110101100010112121211111222221212111212222222112122211212121121221211112122121122211111111111111111111111111", "positions_angstrom": [[7.743, 0.365, 5.824], [9.655, 6.299, 8.443], [7.18, 1.645, 6.699], [8.435, 6.111, 11.216], [1.966, 5.513, 6.026], [2.765, 3.982, 9.938], [10.245, 7.582, 7.658], [2.029, 9.22, 10.604], [1.246, 0.081, 11.152], [6.762, 8.245, 5.63], [7.498, 1.3, 8.277], [9.461, 1.222, 10.332], [8.402, 5.485, 7.792], [4.366, 9.105, 18.026], [0.429, 5.288, 8.365], [8.429, 3.421, 17.346], [3.124, 0.401, 7.051], [3.268, 7.054, 7.789], [2.221, 8.207, 15.22], [5.342, 5.492, 11.134], [6.798, 6.347, 11.253], [9.973, 4.476, 6.073], [3.887, 9.513, 12.979], [3.3, 7.208, 15.816], [5.882, 6.712, 7.617], [4.089, 4.476, 13.664], [7.27, 7.682, 16.346], [7.195, 10.12, 10.41], [1.796, 0.036, 7.921], [5.55, 1.588, 6.5], [4.544, 6.226, 8.375], [1.154, 7.959, 11.01], [3.195, 3.532, 8.467], [9.126, 6.66, 9.89], [1.967, 3.901, 11.341], [7.609, 3.819, 18.716], [2.789, 4.713, 14.615], [1.057, 1.199, 8.815], [6.973, 10.341, 8.826], [4.412, 6.795, 5.49], [4.245, 4.676, 7.993], [9.366, 8.758, 5.639], [4.045, 2.17, 8.576], [5.651, 3.962, 10.816], [7.913, 9.271, 6.219], [8.308, 4.665, 6.395], [7.144, 5.593, 5.592], [2.264, 9.379, 8.966], [1.271, 5.209, 11.811], [2.872, 6.86, 6.211], [5.365, 10.351, 8.468], [4.633, 6.375, 9.974], [7.734, 9.245, 7.868], [3.451, 9.25, 11.429], [6.051, 6.814, 6.005], [0.943, 2.676, 11.116], [7.751, 3.126, 6.369], [7.876, 9.155, 15.96], [4.144, 1.428, 20.649], [7.56, 9.481, 14.385], [8.416, 8.762, 18.73], [1.903, 3.441, 7.455], [8.707, 4.542, 11.496], [0.908, 4.65, 6.932], [4.529, 5.622, 12.527], [3.173, 9.999, 17.385], [0.64, 10.018, 6.95], [0.274, 8.526, 6.458], [4.538, 0.976, 7.618], [0.594, 1.328, 10.347], [1.712, 7.989, 5.821], [9.4, 2.074, 13.157], [1.911, 9.19, 16.593], [2.268, 6.681, 22.661], [0.931, 1.501, 19.131], [10.241, 3.186, 22.455], [7.884, 1.57, 20.453], [2.269, 10.181, 22.664], [5.956, 5.067, 19.16], [3.357, 6.546, 20.436], [8.185, 1.823, 17.297], [0.915, 4.855, 18.78], [10.6, 6.735, 17.506], [3.735, 10.18, 24.062], [6.399, 1.437, 22.96], [7.514, 3.188, 22.662], [4.987, 6.686, 22.478], [6.399, 8.435, 22.96], [3.738, 0.73, 16.489], [5.03, 1.434, 24.434], [4.798, 3.708, 17.541], [7.845, 4.937, 24.478], [4.322, 10.056, 20.113], [1.772, 4.935, 20.835], [9.866, 4.116, 17.234], [7.512, 10.186, 22.665], [1.47, 1.548, 20.938], [3.735, 3.18, 24.062], [8.992, 3.185, 24.042], [10.284, 8.435, 24.409], [7.843, 1.438, 24.477], [10.24, 6.684, 22.455], [3.734, 6.68, 24.06], [4.986, 10.186, 22.479], [5.786, 1.214, 18.594], [10.412, 8.696, 17.924], [2.587, 8.43, 24.478], [10.0, 10.698, 18.62], [2.587, 4.93, 24.478], [5.03, 8.432, 24.435], [1.155, 1.43, 22.943], [5.436, 6.193, 17.338], [7.839, 10.876, 18.831], [1.155, 4.93, 22.94], [4.362, 4.632, 20.313], [2.586, 1.43, 24.483], [6.664, 5.811, 15.778], [8.992, 6.684, 24.042], [3.147, 3.093, 20.689], [0.194, 7.978, 19.856], [10.285, 4.932, 24.411], [6.941, 9.997, 17.009], [10.282, 1.435, 24.41], [5.03, 4.934, 24.436], [3.224, 8.522, 20.735], [4.988, 3.187, 22.479], [2.204, 3.103, 18.9], [7.583, 4.082, 16.086], [8.563, 3.442, 20.59], [2.656, 6.114, 18.645], [2.269, 3.179, 22.664], [3.53, 5.347, 16.526], [1.154, 8.431, 22.94], [8.99, 10.184, 24.042], [6.287, 8.09, 18.279], [7.514, 6.686, 22.663], [5.211, 6.953, 19.703], [6.992, 4.808, 20.919], [7.845, 8.435, 24.477], [6.399, 4.936, 22.961], [10.24, 10.185, 22.455], [10.156, 2.987, 19.464], [9.673, 5.304, 20.046], [7.511, 6.483, 18.818], [4.539, 0.472, 13.108], [9.445, 9.199, 16.223], [5.454, 1.895, 16.806], [4.896, 2.171, 11.809], [3.134, 3.433, 12.421], [2.655, 9.215, 14.021], [0.588, 6.881, 12.631], [0.928, 7.358, 14.66], [1.747, 4.615, 16.876], [8.46, 0.581, 11.925], [5.208, 3.176, 13.56], [7.076, 6.494, 13.96], [4.962, 8.367, 13.451], [9.023, 7.14, 12.329], [6.284, 9.497, 19.855], [5.052, 5.05, 15.017], [7.042, 1.944, 12.053], [6.874, 8.168, 12.941], [9.824, 4.959, 14.066], [2.473, 10.562, 18.736], [8.896, 7.137, 20.317], [0.276, 5.506, 15.785], [8.344, 3.748, 13.365]]}, "run_times": ["melt and quench of 2 cells with the learned potential PET-MAD, 64 runs (167 atoms): 2,156 to 4,934 s each on 4 vCPUs (AMD EPYC, Intel Xeon).", "r²SCAN relaxation, 125 runs (167 atoms): 555 to 2,486 s each on 16 vCPUs (AMD EPYC, Intel Xeon).", "HSE06 single point, 4 runs (167 atoms): 668 to 1,699 s each on 16 vCPUs (AMD EPYC, Intel Xeon)."]}